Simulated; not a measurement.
{"formula": "MgZnS2", "space_group": "Pmc2_1", "property": "dielectric response", "method": {"name": "r²SCAN perturbation theory, at 0 K", "program": "dft", "known_error": "In our tests against measurements, in r²SCAN, electronic permittivities of main-group and closed-shell compounds were typically 4% too high (65 crystals), and static ones under 20 were 4% off (85, mostly measured at room temperature)."}, "notes": ["The indices and the reflectance, at normal incidence, hold well below the gap and above the vibrations, and the polarisability is by Clausius and Mossotti's relation. A single permittivity is a mean over directions, and the single index and the reflectance follow from the mean electronic permittivity. The principal indices are listed lowest first, and the birefringence is their spread.", "Tensors have x along a and y in the plane of a and b, and a Born tensor is that of the atom at its site's listed position, with a row for each direction of the field. An element's sites are numbered in the structure's order.", "The listed frequencies are harmonic, at Γ and transverse, with each degenerate set given once. Stability away from Γ wasn't calculated.", "The static permittivity is for a cell that keeps its shape, so it leaves out any part from a piezoelectric strain.", "The remaining notes are on the crystal's structure and ground state.", "The gap in r²SCAN is typically 20 to 30% too narrow, by our tests."], "caution": "Some of these results are doubtful; see the notes after them.", "values": {"static_permittivity": 7.4, "electronic_permittivity": 4.5, "ionic_permittivity": 2.9, "refractive_index": 2.12, "principal_refractive_indices": [2.102, 2.13, 2.132], "birefringence": 0.03, "reflectance_below_the_gap": 0.129, "electronic_polarisability_Å3_per_formula_unit": 10.9, "static_permittivity_tensor": [[7.47, 0, 0], [0, 7.11, 0], [0, 0, 7.64]], "electronic_permittivity_tensor": [[4.54, 0, 0], [0, 4.42, 0], [0, 0, 4.54]], "born_charges_e": [{"site": "Mg", "mean": 1.95, "tensor": [[1.78, 0, 0], [0, 2.08, 0.04], [0, -0.15, 2.0]]}, {"site": "Zn", "mean": 1.94, "tensor": [[2.09, 0, 0], [0, 1.76, 0.04], [0, -0.16, 1.99]]}, {"site": "S1", "mean": -2.0, "tensor": [[-2.16, 0, 0], [0, -1.92, -0.09], [0, -0.03, -1.91]]}, {"site": "S2", "mean": -1.9, "tensor": [[-1.7, 0, 0], [0, -1.91, -0.09], [0, -0.04, -2.09]]}], "infrared_active_frequencies_cm-1": [78, 108, 110, 138, 208, 230, 236, 266, 288, 291, 298, 316, 338, 346, 346, 349, 356], "permittivity_that_each_adds": [0.0, 0.05, 0.0, 0.04, 0.06, 0.07, 0.03, 0.61, 0.36, 0.21, 0.47, 0.02, 0.0, 0.23, 0.05, 0.38, 0.32], "other_optical_frequencies_cm-1": [68, 89, 259, 354], "highest_polar_longitudinal_frequency_cm-1": 413}, "structure": {"cell": {"a": 3.906, "b": 6.795, "c": 6.368}, "sites": [["Mg", "2a", 0, 0.1708, 0], ["Zn", "2b", 0.5, 0.336, 0.5], ["S", "2a", 0, 0.1737, 0.3853], ["S", "2b", 0.5, 0.3434, 0.8679]], "relaxed_in": "r²SCAN", "starting_structure": "a calculated one from the Alexandria database"}, "ground_state": {"method": "r²SCAN", "program": "dft", "energy_above_hull_meV_per_atom": 26, "magnetic_order": "none"}, "notes_on_the_results": {"notes": ["The k-mesh may be coarse for the vibrations. It wasn't refined further, since a small error in their forces would change the static permittivity by under 4%.", "Of the 2.90 that the ions add to the mean permittivity, 0.61 comes from the vibration at 266 cm⁻¹ (kinetic energy 76% S and 22% Zn), 0.47 from that at 298 cm⁻¹ (79% S and 15% Mg) and 0.38 from that at 349 cm⁻¹ (56% Mg and 43% S). The polar vibrations' mean frequency, weighted by what each adds and taken over inverse squares, is 296 cm⁻¹. That leaves out those under 208 cm⁻¹, which together add only 0.09.", "The lowest optical vibration's kinetic energy is 75% Zn and 25% S, and the highest one's 53% Mg and 47% S."]}, "run_times": {"this_property": ["r²SCAN DFPT Γ-point phonons, permittivity and Born charges with their ground state (8 atoms, 54 k-points, further k-points of its own for the field's response): 44 s on 16 vCPUs (Intel Xeon)."]}}